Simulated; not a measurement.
{"formula": "C14H14BrNO4", "space_group": "P2_1", "property": "electric field gradients and quadrupole couplings", "method": {"name": "r²SCAN+rVV10", "program": "dft", "known_error": "In our tests on 74 crystals, 83 quadrupole couplings of various elements lay typically 10% from the measured ones, and within 25% four times in five, though small ones can be far off."}, "notes": ["The gradients are for atoms at rest. Vzz is the tensor's principal value of largest size. A coupling is the size of eQVzz/h, for the isotope's tabulated quadrupole moment Q (Stone, IAEA, INDC(NDS)-0833, 2021). A site's number counts its element's sites in the structure's order.", "Our tests had no ²H, and no ¹⁴N in a molecule. Where water or a CH₃, NH₃ or NH₄ group turns, a measured coupling is an average, and can be far smaller.", "The remaining notes are on the crystal's structure and ground state.", "In a crystal of molecules, the gap in r²SCAN+rVV10 was typically 35 to 45% narrower than by G₀W₀ in our tests."], "caution": "Some of these results are doubtful; see the notes after them.", "values": {"sites": {"C1": {"Vzz_1e21_V_per_m2": 5.63, "asymmetry": 0.2}, "C2": {"Vzz_1e21_V_per_m2": 4.18, "asymmetry": 0.26}, "C3": {"Vzz_1e21_V_per_m2": -0.59, "asymmetry": 0.38}, "C4": {"Vzz_1e21_V_per_m2": 0.66, "asymmetry": 0.88}, "C5": {"Vzz_1e21_V_per_m2": -0.81, "asymmetry": 0.47}, "C6": {"Vzz_1e21_V_per_m2": -3.38, "asymmetry": 0.26}, "C7": {"Vzz_1e21_V_per_m2": 2.27, "asymmetry": 0.18}, "C8": {"Vzz_1e21_V_per_m2": 1.08, "asymmetry": 0.82}, "C9": {"Vzz_1e21_V_per_m2": -1.43, "asymmetry": 0.37}, "C10": {"Vzz_1e21_V_per_m2": 1.7, "asymmetry": 0.44}, "C11": {"Vzz_1e21_V_per_m2": 2.59, "asymmetry": 0.19}, "C12": {"Vzz_1e21_V_per_m2": 4.13, "asymmetry": 0.21}, "C13": {"Vzz_1e21_V_per_m2": 2.42, "asymmetry": 0.14}, "C14": {"Vzz_1e21_V_per_m2": -3.19, "asymmetry": 0.91}, "H1": {"Vzz_1e21_V_per_m2": 2.56, "asymmetry": 0.04, "isotope": "2H", "quadrupole_coupling_size_MHz": 0.177, "highest_NQR_line_MHz": 0.134}, "H2": {"Vzz_1e21_V_per_m2": 2.84, "asymmetry": 0.06, "isotope": "2H", "quadrupole_coupling_size_MHz": 0.196, "highest_NQR_line_MHz": 0.15}, "H3": {"Vzz_1e21_V_per_m2": 2.61, "asymmetry": 0.06, "isotope": "2H", "quadrupole_coupling_size_MHz": 0.18, "highest_NQR_line_MHz": 0.138}, "H4": {"Vzz_1e21_V_per_m2": 2.76, "asymmetry": 0.01, "isotope": "2H", "quadrupole_coupling_size_MHz": 0.191, "highest_NQR_line_MHz": 0.144}, "H5": {"Vzz_1e21_V_per_m2": 2.63, "asymmetry": 0.01, "isotope": "2H", "quadrupole_coupling_size_MHz": 0.182, "highest_NQR_line_MHz": 0.137}, "H6": {"Vzz_1e21_V_per_m2": 2.74, "asymmetry": 0.03, "isotope": "2H", "quadrupole_coupling_size_MHz": 0.19, "highest_NQR_line_MHz": 0.144}, "H7": {"Vzz_1e21_V_per_m2": 2.76, "asymmetry": 0.01, "isotope": "2H", "quadrupole_coupling_size_MHz": 0.19, "highest_NQR_line_MHz": 0.143}, "H8": {"Vzz_1e21_V_per_m2": 2.74, "asymmetry": 0.04, "isotope": "2H", "quadrupole_coupling_size_MHz": 0.189, "highest_NQR_line_MHz": 0.144}, "H9": {"Vzz_1e21_V_per_m2": 2.75, "asymmetry": 0.02, "isotope": "2H", "quadrupole_coupling_size_MHz": 0.19, "highest_NQR_line_MHz": 0.144}, "H10": {"Vzz_1e21_V_per_m2": 2.88, "asymmetry": 0.06, "isotope": "2H", "quadrupole_coupling_size_MHz": 0.199, "highest_NQR_line_MHz": 0.152}, "H11": {"Vzz_1e21_V_per_m2": 2.56, "asymmetry": 0.01, "isotope": "2H", "quadrupole_coupling_size_MHz": 0.177, "highest_NQR_line_MHz": 0.133}, "H12": {"Vzz_1e21_V_per_m2": 2.68, "asymmetry": 0.07, "isotope": "2H", "quadrupole_coupling_size_MHz": 0.185, "highest_NQR_line_MHz": 0.142}, "H13": {"Vzz_1e21_V_per_m2": 2.65, "asymmetry": 0.07, "isotope": "2H", "quadrupole_coupling_size_MHz": 0.183, "highest_NQR_line_MHz": 0.14}, "H14": {"Vzz_1e21_V_per_m2": 2.77, "asymmetry": 0.08, "isotope": "2H", "quadrupole_coupling_size_MHz": 0.191, "highest_NQR_line_MHz": 0.147}, "O1": {"Vzz_1e21_V_per_m2": 16.7, "asymmetry": 0.78, "isotope": "17O", "quadrupole_coupling_size_MHz": 10.4, "highest_NQR_line_MHz": 2.84}, "O2": {"Vzz_1e21_V_per_m2": -18.1, "asymmetry": 0.32, "isotope": "17O", "quadrupole_coupling_size_MHz": 11.2, "highest_NQR_line_MHz": 3.3}, "O3": {"Vzz_1e21_V_per_m2": -22.4, "asymmetry": 0.57, "isotope": "17O", "quadrupole_coupling_size_MHz": 13.9, "highest_NQR_line_MHz": 3.94}, "O4": {"Vzz_1e21_V_per_m2": -22.4, "asymmetry": 0.58, "isotope": "17O", "quadrupole_coupling_size_MHz": 13.9, "highest_NQR_line_MHz": 3.94}, "N": {"Vzz_1e21_V_per_m2": -3.21, "asymmetry": 0.11, "isotope": "14N", "quadrupole_coupling_size_MHz": 1.59, "highest_NQR_line_MHz": 1.23}, "Br": {"Vzz_1e21_V_per_m2": 74.4, "asymmetry": 0.1, "Vzz_axis": "towards a neighbouring C", "isotope": "79Br", "quadrupole_coupling_size_MHz": 555, "highest_NQR_line_MHz": 278}}}, "structure": {"cell": {"a": 10.104, "b": 5.307, "c": 12.851, "beta": 101.88}, "sites": [["C", "2a", 0.026, 0, 0.3711], ["C", "2a", 0.0308, 0.666, 0.2374], ["C", "2a", 0.1036, 0.773, 0.3447], ["C", "2a", 0.1167, 0.1077, 0.7655], ["C", "2a", 0.1218, 0.4567, 0.6339], ["C", "2a", 0.1535, 0.9605, 0.1542], ["C", "2a", 0.1598, 0.1037, 0.0642], ["C", "2a", 0.1921, 0.3414, 0.7406], ["C", "2a", 0.2518, 0.828, 0.3437], ["C", "2a", 0.265, 0.942, 0.2386], ["C", "2a", 0.2788, 0.2237, 0.0557], ["C", "2a", 0.3382, 0.5936, 0.3713], ["C", "2a", 0.3857, 0.0585, 0.2281], ["C", "2a", 0.3915, 0.1958, 0.1377], ["H", "2a", 0.0851, 0.4986, 0.2182], ["H", "2a", 0.0698, 0.1224, 0.0021], ["H", "2a", 0.0953, 0.6291, 0.4042], ["H", "2a", 0.1207, 0.9602, 0.707], ["H", "2a", 0.1299, 0.3237, 0.5702], ["H", "2a", 0.1623, 0.0316, 0.8437], ["H", "2a", 0.1692, 0.6331, 0.6181], ["H", "2a", 0.1964, 0.4814, 0.8035], ["H", "2a", 0.2963, 0.2947, 0.7371], ["H", "2a", 0.2841, 0.3378, -0.0132], ["H", "2a", 0.2889, 0.9688, 0.4048], ["H", "2a", 0.2929, 0.4223, 0.333], ["H", "2a", 0.4397, 0.6161, 0.3554], ["H", "2a", 0.4732, 0.0495, 0.2931], ["O", "2a", 0.032, 0.8517, 0.1559], ["O", "2a", 0.0809, 0.2025, 0.3948], ["O", "2a", 0.3654, 0.7161, 0.5506], ["O", "2a", 0.3821, 0.3203, 0.517], ["N", "2a", 0.363, 0.5399, 0.4891], ["Br", "2a", 0.4447, 0.8598, 0.8731]], "relaxed_in": "r²SCAN+rVV10", "starting_structure": "a measured one from the Crystallography Open Database"}, "ground_state": {"method": "r²SCAN+rVV10", "program": "dft", "energy_above_hull_meV_per_atom": 328, "magnetic_order": "none"}, "notes_on_the_results": {"notes": ["Among the atoms of Br, Vzz lies along 2 different directions.", "By Löwdin's projections, Br's p orbital along the axis of Vzz holds 1.20 electrons, and the two across it 1.95 each on average. These counts move charge from anions to cations, so they compare only between sites with like neighbours, and to about 0.03 electron. In our tests such counts followed large changes of a gradient, but not always those of about 10%.", "Where the asymmetry is near 1, Vzz's sign and axis say little.", "The remaining notes are on the crystal's structure and ground state.", "Its volume ends 8% smaller than in the measured structure from which it began. The calculation leaves out thermal and zero-point expansion."]}, "run_times": {"this_property": ["r²SCAN+rVV10 single point with electric field gradients (68 atoms, 60 k-points): 37 s on 16 vCPUs (AMD EPYC).", "r²SCAN+rVV10 single point (68 atoms, 60 k-points): 59 s on 16 vCPUs (AMD EPYC).", "Together these used 26 vCPU-minutes."]}}